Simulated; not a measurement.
{"series": "Al in silicides, on a non-metal's site", "what_changes": "the host", "about": "These values are gathered from the members' own records, and the series may have further members that aren't given here. A pair of members is compared in the methods that have both. The methods disagree on it if two put it in opposite orders, each by more than any stated margin, and it's otherwise too close to tell if one is within that margin. Signs are counted likewise. A percentage is null where the mean size is within the margin. Agreement between methods doesn't show that they're right.", "quantities": [{"quantity": "the solution energy from the guest's element, with the replaced atom going to its own pure element, in eV", "methods_and_checks": [{"for": ["C49 TiSi₂ (Si site)", "TiSi (Si site)", "TiSi₂ (Si site)", "Ti₅Si₃ (Si site)", "CoSi₂ (Si site)", "NiSi (Si site)", "NiSi₂ (Si site)", "Ni₂Si (Si site)", "Ni₃Si (Si site)", "ZrSi₂ (Si site)", "NbSi₂ (Si site)", "MoSi₂ (Si site)", "Mo₃Si (Si site)", "CsCl-type RuSi (Si site)", "RhSi (Si site)", "Pd₂Si (Si site)", "WSi₂ (Si site)", "IrSi (Si site)"], "about": "Calculated in the DFT code at 0 K, at r²SCAN's structures, which began from a learned potential's search. The other methods are single points. These solution energies haven't been checked against measurements."}, {"for": ["VSi₂ (Si site)", "CoSi (Si site)"], "about": "The other methods are single points. These solution energies haven't been checked against measurements."}], "members": [{"member": "C49 TiSi₂ (Si site)", "r²SCAN": -0.12, "PBEsol": 0.11, "RPBE": -0.09, "optB86b-vdW": -0.06}, {"member": "TiSi (Si site)", "r²SCAN": 0.88, "PBEsol": 1.08, "RPBE": 0.83, "optB86b-vdW": 0.89}, {"member": "TiSi₂ (Si site)", "r²SCAN": 0.35, "PBEsol": 0.62, "RPBE": 0.37, "optB86b-vdW": 0.4}, {"member": "Ti₅Si₃ (Si site)", "r²SCAN": 1.37, "PBEsol": 1.57, "RPBE": 1.29, "optB86b-vdW": 1.38}, {"member": "VSi₂ (Si site)"}, {"member": "CoSi (Si site)"}, {"member": "CoSi₂ (Si site)", "r²SCAN": 0.23, "PBEsol": 0.37, "RPBE": 0.13, "optB86b-vdW": 0.1}, {"member": "NiSi (Si site)", "r²SCAN": -0.17, "PBEsol": 0.04, "RPBE": -0.18, "optB86b-vdW": -0.18}, {"member": "NiSi₂ (Si site)", "r²SCAN": -0.93, "PBEsol": -0.62, "RPBE": -0.73, "optB86b-vdW": -0.79}, {"member": "Ni₂Si (Si site)", "r²SCAN": -0.05, "PBEsol": 0.16, "RPBE": -0.07, "optB86b-vdW": -0.07}, {"member": "Ni₃Si (Si site)", "r²SCAN": 0.05, "PBEsol": 0.28, "RPBE": 0.0, "optB86b-vdW": 0.02}, {"member": "ZrSi₂ (Si site)", "r²SCAN": -0.11, "PBEsol": 0.07, "RPBE": -0.07, "optB86b-vdW": -0.06}, {"member": "NbSi₂ (Si site)", "r²SCAN": 0.16, "PBEsol": 0.42, "RPBE": 0.2, "optB86b-vdW": 0.21}, {"member": "MoSi₂ (Si site)", "note": "Its own record lists a doubt.", "r²SCAN": -0.02, "PBEsol": 0.26, "RPBE": 0.04, "optB86b-vdW": 0.03}, {"member": "Mo₃Si (Si site)", "PBEsol": 0.46, "RPBE": 0.24, "optB86b-vdW": 0.25}, {"member": "CsCl-type RuSi (Si site)", "r²SCAN": -0.89, "PBEsol": -0.47, "RPBE": -0.63, "optB86b-vdW": -0.66}, {"member": "RhSi (Si site)", "r²SCAN": 0.16, "PBEsol": 0.32, "RPBE": 0.15, "optB86b-vdW": 0.13}, {"member": "Pd₂Si (Si site)", "r²SCAN": -0.47, "RPBE": -0.47, "optB86b-vdW": -0.45}, {"member": "WSi₂ (Si site)", "note": "Its own record lists a doubt.", "r²SCAN": -0.12, "PBEsol": 0.15, "RPBE": -0.07, "optB86b-vdW": -0.08}, {"member": "IrSi (Si site)", "r²SCAN": 0.2, "PBEsol": 0.35, "RPBE": 0.2, "optB86b-vdW": 0.17}]}, {"quantity": "the migration barrier of the guest and a vacancy as a pair, along the easiest direction, in eV", "methods_and_checks": [{"for": ["C49 TiSi₂ (Si site)", "TiSi (Si site)", "TiSi₂ (Si site)", "CoSi₂ (Si site)", "NiSi (Si site)", "NiSi₂ (Si site)", "ZrSi₂ (Si site)", "NbSi₂ (Si site)", "MoSi₂ (Si site)", "CsCl-type RuSi (Si site)", "RhSi (Si site)", "WSi₂ (Si site)", "IrSi (Si site)"], "about": "Calculated in the DFT code at 0 K, at r²SCAN's structures, which began from a learned potential's search. The other methods are single points. In compounds, activation energies were on average 51% off the measured ones, and 9 of 10 were too high. That misses our mark for the values."}, {"for": ["VSi₂ (Si site)", "CoSi (Si site)"], "about": "The other methods are single points. In compounds, activation energies were on average 51% off the measured ones, and 9 of 10 were too high. That misses our mark for the values."}], "members": [{"member": "C49 TiSi₂ (Si site)", "r²SCAN": 0.85, "PBEsol": 0.61, "RPBE": 0.7, "optB86b-vdW": 0.62}, {"member": "TiSi (Si site)", "r²SCAN": 3.07, "PBEsol": 2.9, "RPBE": 2.78, "optB86b-vdW": 2.82}, {"member": "TiSi₂ (Si site)", "r²SCAN": 0.75, "PBEsol": 0.78, "RPBE": 0.69, "optB86b-vdW": 0.69}, {"member": "VSi₂ (Si site)"}, {"member": "CoSi (Si site)"}, {"member": "CoSi₂ (Si site)", "note": "A host atom's hop limits the path, and atoms can take wrong sites well under its top. Cycles with two host atoms on wrong sites weren't tried, so the barrier is an upper bound. Its own record lists a doubt.", "r²SCAN": 1.8, "PBEsol": 1.77, "RPBE": 1.67, "optB86b-vdW": 1.73}, {"member": "NiSi (Si site)", "note": "A host atom's hop limits the path, and atoms can take wrong sites well under its top. Cycles with two host atoms on wrong sites weren't tried, so the barrier is an upper bound. Its own record lists a doubt.", "r²SCAN": 1.43, "PBEsol": 1.45, "RPBE": 1.32, "optB86b-vdW": 1.42}, {"member": "NiSi₂ (Si site)", "note": "A host atom's hop limits the path, and atoms can take wrong sites well under its top. Cycles with two host atoms on wrong sites weren't tried, so the barrier is an upper bound. Its own record lists a doubt.", "r²SCAN": 1.42, "PBEsol": 1.28, "RPBE": 1.24, "optB86b-vdW": 1.21}, {"member": "ZrSi₂ (Si site)", "r²SCAN": 1.34, "PBEsol": 1.16, "RPBE": 1.15, "optB86b-vdW": 1.12}, {"member": "NbSi₂ (Si site)", "r²SCAN": 0.84, "PBEsol": 0.83, "RPBE": 0.76, "optB86b-vdW": 0.74}, {"member": "MoSi₂ (Si site)", "note": "Its own record lists a doubt.", "r²SCAN": 0.56, "PBEsol": 0.58, "RPBE": 0.52, "optB86b-vdW": 0.51}, {"member": "CsCl-type RuSi (Si site)", "r²SCAN": 2.66, "PBEsol": 2.54, "RPBE": 2.36, "optB86b-vdW": 2.35}, {"member": "RhSi (Si site)", "r²SCAN": 0.92, "PBEsol": 0.91, "RPBE": 0.84, "optB86b-vdW": 0.89}, {"member": "WSi₂ (Si site)", "note": "Its own record lists a doubt.", "r²SCAN": 0.63, "PBEsol": 0.64, "RPBE": 0.59, "optB86b-vdW": 0.57}, {"member": "IrSi (Si site)", "r²SCAN": 1.14, "PBEsol": 1.14, "RPBE": 1.05, "optB86b-vdW": 1.14}]}, {"quantity": "the activation energy at a fixed concentration of vacancies, in eV", "methods_and_checks": [{"for": ["C49 TiSi₂ (Si site)", "TiSi (Si site)", "TiSi₂ (Si site)", "CoSi₂ (Si site)", "NiSi (Si site)", "NiSi₂ (Si site)", "ZrSi₂ (Si site)", "NbSi₂ (Si site)", "MoSi₂ (Si site)", "CsCl-type RuSi (Si site)", "RhSi (Si site)", "WSi₂ (Si site)", "IrSi (Si site)"], "about": "Calculated in the DFT code at 0 K, at r²SCAN's structures, which began from a learned potential's search. The other methods are single points. In compounds, activation energies were on average 51% off the measured ones, and 9 of 10 were too high. That misses our mark for the values."}, {"for": ["VSi₂ (Si site)", "CoSi (Si site)"], "about": "The other methods are single points. In compounds, activation energies were on average 51% off the measured ones, and 9 of 10 were too high. That misses our mark for the values."}], "members": [{"member": "C49 TiSi₂ (Si site)", "r²SCAN": 0.92, "PBEsol": 0.68, "RPBE": 0.76, "optB86b-vdW": 0.68}, {"member": "TiSi (Si site)", "r²SCAN": 3.09, "PBEsol": 2.92, "RPBE": 2.79, "optB86b-vdW": 2.83}, {"member": "TiSi₂ (Si site)", "r²SCAN": 0.72, "PBEsol": 0.72, "RPBE": 0.65, "optB86b-vdW": 0.64}, {"member": "VSi₂ (Si site)"}, {"member": "CoSi (Si site)"}, {"member": "CoSi₂ (Si site)", "note": "A host atom's hop limits the path, and atoms can take wrong sites well under its top. Cycles with two host atoms on wrong sites weren't tried, so the barrier is an upper bound. Its own record lists a doubt.", "r²SCAN": 1.67, "PBEsol": 1.65, "RPBE": 1.55, "optB86b-vdW": 1.61}, {"member": "NiSi (Si site)", "note": "A host atom's hop limits the path, and atoms can take wrong sites well under its top. Cycles with two host atoms on wrong sites weren't tried, so the barrier is an upper bound. Its own record lists a doubt.", "r²SCAN": 1.49, "PBEsol": 1.49, "RPBE": 1.39, "optB86b-vdW": 1.48}, {"member": "NiSi₂ (Si site)", "note": "A host atom's hop limits the path, and atoms can take wrong sites well under its top. Cycles with two host atoms on wrong sites weren't tried, so the barrier is an upper bound. Its own record lists a doubt.", "r²SCAN": 1.48, "PBEsol": 1.35, "RPBE": 1.32, "optB86b-vdW": 1.29}, {"member": "ZrSi₂ (Si site)", "r²SCAN": 1.43, "PBEsol": 1.24, "RPBE": 1.23, "optB86b-vdW": 1.2}, {"member": "NbSi₂ (Si site)", "r²SCAN": 0.86, "PBEsol": 0.82, "RPBE": 0.76, "optB86b-vdW": 0.75}, {"member": "MoSi₂ (Si site)", "note": "Its own record lists a doubt.", "r²SCAN": 0.77, "PBEsol": 0.71, "RPBE": 0.67, "optB86b-vdW": 0.66}, {"member": "CsCl-type RuSi (Si site)", "r²SCAN": 2.81, "PBEsol": 2.64, "RPBE": 2.41, "optB86b-vdW": 2.4}, {"member": "RhSi (Si site)", "r²SCAN": 0.85, "PBEsol": 0.87, "RPBE": 0.79, "optB86b-vdW": 0.83}, {"member": "WSi₂ (Si site)", "note": "Its own record lists a doubt.", "r²SCAN": 0.86, "PBEsol": 0.8, "RPBE": 0.75, "optB86b-vdW": 0.75}, {"member": "IrSi (Si site)", "r²SCAN": 1.04, "PBEsol": 1.07, "RPBE": 0.95, "optB86b-vdW": 1.02}]}, {"quantity": "the binding energy of the lowest pair of the guest and a vacancy, positive where they attract, in eV", "methods_and_checks": [{"for": ["C49 TiSi₂ (Si site)", "TiSi (Si site)", "TiSi₂ (Si site)", "CoSi₂ (Si site)", "NiSi (Si site)", "NiSi₂ (Si site)", "ZrSi₂ (Si site)", "NbSi₂ (Si site)", "MoSi₂ (Si site)", "CsCl-type RuSi (Si site)", "RhSi (Si site)", "WSi₂ (Si site)", "IrSi (Si site)"], "about": "Calculated in the DFT code at 0 K, at r²SCAN's structures, which began from a learned potential's search. The other methods are single points. In compounds, activation energies were on average 51% off the measured ones, and 9 of 10 were too high. That misses our mark for the values."}, {"for": ["VSi₂ (Si site)", "CoSi (Si site)"], "about": "The other methods are single points. In compounds, activation energies were on average 51% off the measured ones, and 9 of 10 were too high. That misses our mark for the values."}], "members": [{"member": "C49 TiSi₂ (Si site)", "r²SCAN": -0.07, "PBEsol": -0.07, "RPBE": -0.06, "optB86b-vdW": -0.06}, {"member": "TiSi (Si site)", "r²SCAN": -0.02, "PBEsol": -0.02, "RPBE": -0.02, "optB86b-vdW": -0.02}, {"member": "TiSi₂ (Si site)", "r²SCAN": 0.03, "PBEsol": 0.06, "RPBE": 0.04, "optB86b-vdW": 0.05}, {"member": "VSi₂ (Si site)"}, {"member": "CoSi (Si site)"}, {"member": "CoSi₂ (Si site)", "note": "A host atom's hop limits the path, and atoms can take wrong sites well under its top. Cycles with two host atoms on wrong sites weren't tried, so the barrier is an upper bound. Its own record lists a doubt.", "r²SCAN": 0.12, "PBEsol": 0.13, "RPBE": 0.11, "optB86b-vdW": 0.11}, {"member": "NiSi (Si site)", "note": "A host atom's hop limits the path, and atoms can take wrong sites well under its top. Cycles with two host atoms on wrong sites weren't tried, so the barrier is an upper bound. Its own record lists a doubt.", "r²SCAN": -0.06, "PBEsol": -0.04, "RPBE": -0.07, "optB86b-vdW": -0.05}, {"member": "NiSi₂ (Si site)", "note": "A host atom's hop limits the path, and atoms can take wrong sites well under its top. Cycles with two host atoms on wrong sites weren't tried, so the barrier is an upper bound. Its own record lists a doubt.", "r²SCAN": -0.07, "PBEsol": -0.07, "RPBE": -0.08, "optB86b-vdW": -0.08}, {"member": "ZrSi₂ (Si site)", "r²SCAN": -0.08, "PBEsol": -0.08, "RPBE": -0.08, "optB86b-vdW": -0.08}, {"member": "NbSi₂ (Si site)", "r²SCAN": -0.02, "PBEsol": 0.01, "RPBE": -0.01, "optB86b-vdW": -0.01}, {"member": "MoSi₂ (Si site)", "note": "Its own record lists a doubt.", "PBEsol": -0.13, "RPBE": -0.14, "optB86b-vdW": -0.15}, {"member": "CsCl-type RuSi (Si site)", "r²SCAN": -0.15, "PBEsol": -0.1, "RPBE": -0.05, "optB86b-vdW": -0.05}, {"member": "RhSi (Si site)", "r²SCAN": 0.08, "PBEsol": 0.04, "RPBE": 0.05, "optB86b-vdW": 0.06}, {"member": "WSi₂ (Si site)", "note": "Its own record lists a doubt.", "r²SCAN": -0.23, "PBEsol": -0.16, "RPBE": -0.17, "optB86b-vdW": -0.18}, {"member": "IrSi (Si site)", "r²SCAN": 0.1, "PBEsol": 0.07, "RPBE": 0.1, "optB86b-vdW": 0.12}]}]}